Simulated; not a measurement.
{"formula": "HfPd8Ga2", "space_group": "C2/m", "property": "relaxed structure and formation energy", "method": {"name": "r²SCAN", "program": "dft", "known_error": "On alloys and other crystals with few anions or none in our tests, it missed measured formation enthalpies by 0.05 eV per atom and volumes by 1.5% on average. Its competing phases and elements may have used any of our builds. Put on one zero, their energies agreed within 0.13 meV per atom in nine of ten, but about one magnetic run in fifty ended in another state."}, "notes": ["A learned potential took the relaxation's first steps, and DFT finished it. No distortion of lower symmetry was looked for, except any that an order of spins or orbitals brings, so the crystal may be unstable against one.", "The values with spin–orbit coupling rest on a further run, with no atom moved. All the others leave it out.", "The hull is built from a list of measured and predicted phases of these elements, in the same method. Most of those were relaxed by a learned potential and then loosely by DFT, which in a few left the potential's cell as it was.", "In our tests the cohesive energies of 22 transition metals missed by 0.4 eV per atom on average, and a compound carries its elements' errors in proportion.", "The states at the Fermi level are averaged over about 0.1 eV.", "A label such as Pd1 counts that element's sites, in the structure's order.", "The formation energy is relative to hcp Hf, fcc Pd (ferromagnetic in r²SCAN, unlike the real metal; the moments lower that metal by about 10 meV per Pd atom) and α-Ga.", "Our list of phases has no other structure of this formula, so none was compared."], "structure": {"cell": {"a": 13.845, "b": 4.087, "c": 6.4, "beta": 112.38}, "sites": [["Hf", "2a", 0, 0, 0], ["Pd", "4i", 0.1074, 0, 0.4658], ["Pd", "4i", 0.1785, 0, 0.9309], ["Pd", "4i", 0.3463, 0, 0.781], ["Pd", "4i", 0.462, 0, 0.2692], ["Ga", "4i", 0.2888, 0, 0.3393]], "relaxed_in": "r²SCAN", "before_relaxation": {"source": "a calculated one from the Alexandria database", "space_group": "C2/m", "cell": {"a": 13.945, "b": 4.126, "c": 6.463, "beta": 112.42}, "sites": [["Hf", "2a", 0, 0, 0], ["Pd", "4i", 0.1069, 0, 0.4651], ["Pd", "4i", 0.1782, 0, 0.9298], ["Pd", "4i", 0.3472, 0, 0.7835], ["Pd", "4i", 0.4621, 0, 0.2691], ["Ga", "4i", 0.2883, 0, 0.3394]]}}, "values": {"formation_energy_eV_per_atom": -0.612, "energy_above_hull_meV_per_atom": 77, "cohesive_energy_eV_per_atom": 4.69, "band_gap_eV": 0.0, "states_at_fermi_level_per_eV_per_atom": 0.43, "unenhanced_sommerfeld_coefficient_mJ_per_K2_per_mol_of_atoms": 1.02, "density_g_per_cm3": 11.59, "volume_Å3_per_atom": 15.22, "magnetic_order": "none", "formation_energy_with_spin_orbit_eV_per_atom": -0.61, "band_gap_with_spin_orbit_eV": 0.0, "states_at_fermi_level_with_spin_orbit_per_eV_per_atom": 0.43, "dimensions_of_bonding": 3, "is_polar": false, "nearest_neighbours_Å": {"Pd–Ga": 2.47, "Hf–Pd": 2.67}, "neighbours": {"Hf": "12 Pd at 2.67 to 2.90 Å [cuboctahedron]", "Pd1": "3 Ga (2 at 2.54 and 1 at 2.92 Å), 9 Pd at 2.76 to 3.17 Å and 1 Hf at 2.78 Å", "Pd2": "3 Ga (1 at 2.47 and 2 at 2.82 Å), 1 Hf at 2.67 Å and 8 Pd at 2.75 to 2.86 Å [cuboctahedron]", "Pd3": "3 Ga (1 at 2.63 and 2 at 2.68 Å), 7 Pd at 2.79 to 2.92 Å and 2 Hf at 2.90 Å", "Pd4": "1 Ga at 2.60 Å, 9 Pd at 2.73 to 3.04 Å and 2 Hf at 2.85 Å", "Ga": "10 Pd at 2.47 to 2.92 Å"}, "shortest_distances_of_other_pairs_Å": {"Ga–Ga": 3.35, "Hf–Ga": 3.75}, "lowest_mixture_of_other_formulas": [{"formula": "HfPd6Ga", "space_group": "P4/mmm", "share_of_atoms": 0.727, "formation_energy_eV_per_atom": -0.705, "structure_is_by_analogy": true}, {"formula": "Pd2Ga", "space_group": "Pnma", "share_of_atoms": 0.273, "formation_energy_eV_per_atom": -0.645, "structure_is_from": "the Materials Project"}], "energy_above_that_mixture_meV_per_atom": 77}, "notes_on_the_results": {"notes": ["No lower state came from starting with parallel spins."]}, "run_times": {"relaxation_and_ground_state": ["The learned potential PET-MAD, first guess at the structure, which DFT may not use (11 atoms): 19 s on 4 vCPUs (AMD EPYC).", "r²SCAN single point, 2 runs (11 atoms): 18 s (60 k-points, spin-polarised) and 18 s (192 k-points, light settings) on 4 vCPUs (Intel Xeon).", "r²SCAN single point, 3 runs (11 atoms): from 8 s (192 k-points, spin-polarised, light settings) to 14 s (560 k-points) on 16 vCPUs (Intel Xeon), summing to 33 s.", "r²SCAN relaxation, 2 runs (11 atoms): 20 s (243 k-points, 6 steps) and 37 s (560 k-points, 5 steps) on 16 vCPUs (Intel Xeon).", "r²SCAN single point with band energies (11 atoms, 288 k-points, bands at 348 k-points): 14 s on 16 vCPUs (AMD EPYC).", "r²SCAN single point with density of states (11 atoms, 135 k-points, 1,080-point k-mesh for the density of states): 12 s on 16 vCPUs (Intel Xeon).", "r²SCAN+SOC single point with density of states (11 atoms, 135 k-points, 1,080-point k-mesh for the density of states): 49 s on 16 vCPUs (AMD EPYC).", "Together these used 48 vCPU-minutes."]}}